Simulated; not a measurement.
{"formula": "La2AgAu3Si4", "space_group": "P-4m2", "property": "Bader charges", "method": {"name": "r²SCAN, with Bader's analysis of the density", "program": "our DFT code", "known_error": "In our tests on over 100 crystals, our DFT code's and VASP's mean charges of an element differed by 0.01 e in the median, and by about 0.3 e at most, in perchlorates, where our DFT code's match a calculation with all the electrons."}, "notes": ["Sites are numbered by element in the order of the structure's list, and are given only where an element's atoms differ by 0.05 e or more.", "A Bader charge is not an oxidation state: in a salt it's usually smaller, and in an alloy it also counts how the atoms share the space.", "Our own script averages the atoms' charges, and gives any maximum of the density on a bond between two like atoms of a non-metal or metalloid to those atoms.", "Electrons between the atoms, as in an electride, count as an atom's unless the density has a maximum there.", "The values leave out spin–orbit coupling."], "values": {"mean_charges_e": {"La": 1.62, "Ag": -0.36, "Au": -1.28, "Si": 0.24}, "charges_of_unlike_sites_e": {"Au1": -1.0, "Au2": -1.42, "Si1": 0.41, "Si2": 0.42, "Si3": 0.07}, "mean_basin_volumes_Å3": {"La": 21.5, "Ag": 19.2, "Au": 23.9, "Si": 15.9}}, "structure": {"cell": {"a": 4.399, "c": 10.225}, "sites": [["La", "2g", 0, 0.5, 0.2537], ["Ag", "1a", 0, 0, 0], ["Au", "1b", 0.5, 0.5, 0], ["Au", "2g", 0, 0.5, 0.6215], ["Si", "1c", 0.5, 0.5, 0.5], ["Si", "1d", 0, 0, 0.5], ["Si", "2g", 0, 0.5, 0.8647]], "relaxed_in": "r²SCAN", "starting_structure": "a calculated one from the Alexandria database"}, "ground_state": {"method": "r²SCAN", "program": "our DFT code", "energy_above_hull_meV_per_atom": 38, "magnetic_order": "none"}, "run_times": {"this_property": ["Our DFT code, r²SCAN single point with Bader charges (10 atoms, 432 k-points): 38 s on 4 vCPUs (AMD EPYC)."]}}